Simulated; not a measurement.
{"material": "Ta₂Ni on Si(001)", "family": "metallic compounds on silicon and germanium", "design": {"semiconductor": "Si", "face": "(001)", "contact": "Ta2Ni"}, "name": "Ta₂Ni on Si(001)", "semiconductor": "Si", "semiconductor_face": "(001)", "contact": "Ta2Ni", "contact_structure": "relaxed from COD 1524530", "contact_space_group": "I4/mcm", "spin": "none, so any magnetic order is left out", "terminating_element": null, "segregated_element": null, "method": "Periodic cells of alternating semiconductor and contact, each with two interfaces and its own orientation of the contact, which takes the strain. The learned potential PET-MAD chose each cell's endings and arrangement. Our DFT code then relaxed all but the semiconductor's middle in r²SCAN (PAW, 480 eV). A barrier joins r²SCAN's Fermi level to the bulk's HSE06 band edges through the electrostatic potential in that middle, with spin–orbit coupling in the valence edge. It and the interface energy are means of the cell's two interfaces. The interface energy is against the bulk semiconductor and the strained contact, whose strain energy is the learned potential's, at the chemical potentials given, and against the pure element for any added atoms. A relaxation has settled once its forces are under 0.12 eV/Å and the next step promises under 0.03 eV, or once they are under 0.35 eV/Å and two steps have gained under 0.03 eV.", "check_against_measurements": {"summary": "This method failed its comparison with measurements on such contacts. Against published barriers of 12 compound contacts on Si and Ge, half of them sputtered nitrides and most with one reading, it was 0.30 eV off (root mean square). The difference between two contacts was 0.36 eV off, which is worse than the 0.26 eV of predicting none, and had the right sign in only 7 of 18 pairs that differ by 0.2 eV or more. Three of the nitrides, including the worst miss, had an amorphous layer at the interface, which the calculation lacks, but it fails without them too. SiGe and interface energies are unchecked. So these values are this method's, and aren't known to be a real contact's.", "properties": {}}, "notes": ["every interface is clean and at 0 K; the search lets the outer 3 to 4 Å of each crystal mix, which for a reactive metal can take up most or all of the contact, as that may be only 11 Å thick", "the search is short and can miss the lowest arrangement, and the barriers have no image lowering or band bending", "the k-mesh is shifted to leave out the zone's centre, so states at a band's very edge aren't sampled; a negative barrier means that the Fermi level lies in the band, and its size is rough", "VASP supplied the band edges' small steps from the k-mesh to the true extrema, and the spin–orbit shift"], "caution": "Some of these results are doubtful; see the notes after them.", "electron_barrier_eV": 0.47, "hole_barrier_eV": 0.65, "hse06_band_gap_eV": 1.12, "interface_energy_J_per_m2": 0.33, "values_are": "means over the cells", "cells_without_a_result": 0, "barrier_standard_error_eV": 0.14, "barrier_standard_error_is": "from the difference between a cell's two interfaces", "chemical_potentials_against_the_elements_eV": {"Si": 0.0, "Ta": -0.19, "Ni": -0.38}, "cells": [{"contact_face": "(100)", "contact_strains_percent": [0.9, -2.2], "area_angstrom2": 118.4, "formula": "Ni41Si127Ta67", "electron_barrier_eV": 0.47, "hole_barrier_eV": 0.65, "interface_energy_J_per_m2": 0.14, "rough_electron_barriers_at_the_semiconductors_upper_and_lower_faces_from_the_field_in_its_middle_eV": [0.61, 0.34], "depth_of_the_deepest_atom_whose_bonding_differs_from_the_bulks_angstrom": 4.1, "k_mesh": [4, 2, 1], "largest_force_eV_per_angstrom": 0.184, "relaxation_settled": true, "thickest_mixed_layer_angstrom": 2.0, "contact_atoms": 108, "contact_atoms_over_3.6_angstrom_from_the_semiconductors": 56, "structure_from_the_learned_potential": {"lattice_angstrom": [[-7.693, 0.0, 0.0], [-3.846, -15.386, 0.0], [-1.589, 3.852, 33.416]], "species": ["Ni", "Ni", "Ni", "Ni", "Ni", "Ni", "Ni", "Ni", "Ta", "Ta", "Ta", "Ta", "Ta", "Ta", "Ta", "Ta", "Ta", "Ta", "Ta", "Ta", "Ta", "Ta", "Ta", "Ta", "Ni", "Ni", "Ni", "Ni", "Ni", "Ni", "Si", "Ni", "Si", "Si", "Si", "Si", "Si", "Si", "Ni", "Si", "Si", "Si", "Si", "Si", "Si", "Si", "Si", "Si", "Ta", "Ta", "Si", "Si", "Si", "Si", "Si", "Si", "Si", "Si", "Si", "Si", "Si", "Si", "Si", "Si", "Si", "Si", "Si", "Si", "Si", "Si", "Si", "Si", "Si", "Si", "Si", "Si", "Si", "Si", "Si", "Si", "Si", "Si", "Si", "Si", "Si", "Si", "Si", "Si", "Si", "Si", "Si", "Si", "Si", "Si", "Si", "Si", "Si", "Si", "Si", "Si", "Si", "Si", "Si", "Si", "Si", "Si", "Si", "Si", "Si", "Si", "Si", "Si", "Si", "Si", "Si", "Si", "Si", "Si", "Si", "Si", "Si", "Si", "Si", "Si", "Si", "Si", "Si", "Si", "Si", "Si", "Si", "Si", "Si", "Si", "Si", "Si", "Si", "Si", "Si", "Si", "Si", "Si", "Si", "Si", "Si", "Si", "Ta", "Si", "Si", "Si", "Si", "Si", "Ni", "Si", "Si", "Ni", "Si", "Si", "Si", "Ni", "Si", "Si", "Si", "Si", "Si", "Ni", "Ni", "Ni", "Ni", "Ni", "Ni", "Ta", "Ta", "Ta", "Ta", "Ta", "Ta", "Ta", "Ta", "Ta", "Ta", "Ta", "Ta", "Ta", "Ta", "Ta", "Ta", "Ni", "Ni", "Ni", "Ni", "Ni", "Ni", "Ni", "Ni", "Ta", "Ta", "Ta", "Ta", "Ta", "Ta", "Ta", "Ta", "Ta", "Ta", "Ta", "Ta", "Ta", "Ta", "Ta", "Ta", "Ni", "Ni", "Ni", "Ni", "Ni", "Ni", "Ni", "Ni", "Ta", "Ta", "Ta", "Ta", "Ta", "Ta", "Ta", "Ta", "Ta", "Ta", "Ta", "Ta", "Ta", "Ta", "Ta", "Ta"], "cartesian_positions_angstrom": [[-8.015, -5.766, -13.727], [-3.291, -1.915, -13.713], [-1.809, -3.847, -13.703], [-5.098, -9.609, -13.699], [-6.542, -7.69, -13.688], [-9.984, -13.473, -13.686], [-4.734, 0.001, -13.672], [-3.687, -11.538, -13.654], [-8.985, -11.185, -12.816], [-8.921, -8.059, -12.76], [-7.16, -0.389, -12.767], [-6.066, -11.894, -12.795], [-4.21, -4.188, -12.7], [-7.126, -3.488, -12.691], [-4.109, -7.321, -12.727], [-6.234, -15.019, -12.716], [-1.85, -2.265, -11.675], [-1.825, -5.457, -11.67], [-6.453, -6.06, -11.637], [-6.47, -9.254, -11.6], [-4.835, -1.592, -11.589], [-3.596, -9.885, -11.501], [-3.759, -13.16, -11.546], [-8.62, -13.85, -11.486], [-8.786, -9.562, -10.557], [-6.152, -13.487, -10.6], [-7.532, -11.63, -10.59], [-4.074, -5.671, -10.345], [-7.309, -2.063, -10.329], [-1.04, -0.099, -10.375], [-9.718, -11.637, -10.376], [-5.658, -3.815, -10.169], [-6.506, 0.0, -10.307], [-8.075, -7.413, -10.334], [-3.41, -3.525, -10.204], [-7.906, -4.244, -10.195], [-4.892, -7.734, -10.266], [-5.312, -11.362, -10.26], [-2.614, -7.704, -10.004], [-3.34, -0.152, -10.049], [-1.525, -2.094, -8.998], [-2.178, -5.612, -8.981], [-5.982, -5.753, -8.95], [-7.189, -10.121, -8.991], [-5.405, -1.836, -8.94], [-10.096, -13.477, -8.909], [-4.817, -13.589, -8.832], [-9.872, -9.689, -8.661], [-4.769, -9.499, -8.561], [-7.544, -13.446, -8.374], [-5.692, -11.643, -7.492], [-1.795, -0.111, -7.635], [-5.719, -3.786, -7.573], [-6.016, -7.58, -7.483], [-5.616, 0.016, -7.486], [-2.139, -7.594, -7.526], [-9.51, -11.615, -7.395], [-1.88, -3.848, -7.447], [-3.7, 0.043, -6.133], [-7.59, -11.583, -6.066], [-7.883, -7.68, -6.128], [0.086, -0.005, -6.146], [-3.785, -11.556, -6.097], [-4.027, -7.676, -6.137], [-3.834, -3.841, -6.147], [-7.629, -3.845, -6.143], [-7.693, -13.462, -4.76], [-7.693, -9.616, -4.76], [-7.693, -5.77, -4.76], [-3.846, -13.462, -4.76], [-3.846, -9.616, -4.76], [-3.846, -5.77, -4.76], [-3.846, -1.923, -4.76], [-7.693, -1.923, -4.76], [-1.923, -1.923, -3.4], [-5.77, -13.462, -3.4], [-5.77, -9.616, -3.4], [-5.77, -1.923, -3.4], [-9.616, -13.462, -3.4], [-9.616, -9.616, -3.4], [-1.923, -5.77, -3.4], [-5.77, -5.77, -3.4], [-1.923, 0.0, -2.04], [-5.77, -11.539, -2.04], [-5.77, -7.693, -2.04], [-5.77, 0.0, -2.04], [-9.616, -11.539, -2.04], [-9.616, -7.693, -2.04], [-1.923, -3.846, -2.04], [-5.77, -3.846, -2.04], [-7.693, -3.846, -0.68], [0.0, 0.0, -0.68], [-3.846, -11.539, -0.68], [-3.846, -3.846, -0.68], [-3.846, 0.0, -0.68], [-7.693, -11.539, -0.68], [-7.693, -7.693, -0.68], [-3.846, -7.693, -0.68], [-7.693, -1.923, 0.68], [-3.846, -13.462, 0.68], [-3.846, -9.616, 0.68], [-3.846, -1.923, 0.68], [-7.693, -13.462, 0.68], [-7.693, -9.616, 0.68], [-7.693, -5.77, 0.68], [-3.846, -5.77, 0.68], [-5.77, -5.77, 2.04], [-5.77, -1.923, 2.04], [-9.616, -13.462, 2.04], [-1.923, -5.77, 2.04], [-1.923, -1.923, 2.04], [-5.77, -13.462, 2.04], [-5.77, -9.616, 2.04], [-9.616, -9.616, 2.04], [-5.77, -3.846, 3.4], [-5.77, 0.0, 3.4], [-9.616, -11.539, 3.4], [-1.923, -3.846, 3.4], [-1.923, 0.0, 3.4], [-5.77, -11.539, 3.4], [-5.77, -7.693, 3.4], [-9.616, -7.693, 3.4], [-3.846, -7.693, 4.76], [-3.846, -3.846, 4.76], [-3.846, 0.0, 4.76], [-7.693, -7.693, 4.76], [-7.693, -3.846, 4.76], [0.0, 0.0, 4.76], [-3.846, -11.539, 4.76], [-7.693, -11.539, 4.76], [-3.941, -5.8, 6.148], [-3.875, -1.923, 6.098], [-7.583, -13.438, 6.175], [-7.881, -5.781, 6.126], [-7.66, -1.922, 6.101], [-3.757, -13.492, 6.093], [-3.81, -9.559, 6.102], [-7.706, -9.639, 6.159], [-1.923, -1.975, 7.365], [-9.552, -13.288, 7.464], [-5.944, -5.763, 7.412], [-5.762, -1.866, 7.502], [-5.709, -9.728, 7.462], [-5.602, -13.576, 7.545], [-9.653, -9.555, 7.566], [-2.08, -5.911, 7.674], [-4.388, -7.614, 8.483], [-4.756, -11.611, 8.643], [-7.0, -7.794, 8.858], [-7.963, -11.333, 8.862], [-9.322, -15.255, 8.818], [-6.035, -3.856, 8.814], [-10.157, -11.542, 8.832], [-2.287, -3.722, 8.882], [-1.592, -0.213, 8.884], [-9.266, -7.745, 9.02], [-4.973, -5.818, 10.1], [-5.416, -9.424, 10.073], [-7.283, -13.642, 10.085], [-5.77, -1.884, 10.034], [-8.204, -5.762, 10.119], [-8.03, -2.261, 10.053], [-3.518, -1.58, 10.077], [-10.456, -13.357, 10.072], [-9.912, -9.672, 10.09], [-2.717, -5.746, 10.025], [-5.054, -13.563, 10.035], [-7.373, -0.077, 10.218], [-4.185, -3.73, 10.227], [-7.69, -9.494, 10.33], [-6.321, -11.534, 10.381], [-3.918, -11.23, 11.362], [-3.734, -7.963, 11.385], [-8.756, -11.862, 11.437], [-6.626, -4.185, 11.426], [-6.604, -7.32, 11.46], [-8.823, -15.046, 11.483], [-1.916, -3.528, 11.523], [-1.948, -0.324, 11.546], [-4.246, -5.366, 12.569], [-9.042, -6.151, 12.579], [-7.23, -1.577, 12.54], [-4.321, -2.266, 12.554], [-11.159, -13.816, 12.564], [-6.238, -9.967, 12.583], [-6.354, -13.079, 12.57], [-9.153, -9.239, 12.6], [-3.853, -9.608, 13.492], [-8.725, -13.449, 13.532], [-5.246, -7.676, 13.547], [-6.674, -5.758, 13.533], [-10.15, -11.527, 13.544], [-1.928, -1.922, 13.553], [-8.139, -3.858, 13.564], [-7.264, -15.37, 13.575], [-5.769, -0.338, 14.515], [-4.812, -11.87, 14.511], [-7.628, -8.023, 14.533], [-2.815, -4.172, 14.542], [-4.889, -15.04, 14.537], [-7.769, -11.19, 14.524], [-2.904, -7.35, 14.513], [-5.79, -3.492, 14.521], [-3.426, -1.574, 15.637], [-10.188, -13.112, 15.629], [-5.335, -9.271, 15.631], [-8.189, -5.429, 15.647], [-8.126, -2.259, 15.636], [-7.213, -13.787, 15.644], [-10.08, -9.951, 15.641], [-5.224, -6.105, 15.639], [-2.87, -5.767, 16.612], [-5.776, -1.913, 16.621], [-4.845, -13.454, 16.62], [-7.707, -9.613, 16.617], [-4.317, -3.84, 16.637], [-11.083, -15.378, 16.638], [-6.285, -11.531, 16.635], [-9.131, -7.69, 16.627], [-6.665, -4.18, 17.631], [-1.897, -0.333, 17.621], [-8.661, -11.872, 17.616], [-3.807, -8.033, 17.62], [-1.951, -3.5, 17.618], [-8.735, -15.031, 17.631], [-3.929, -11.188, 17.628], [-6.757, -7.35, 17.623], [-4.346, -5.433, 18.738], [-7.25, -1.571, 18.741], [-6.354, -13.126, 18.715], [-9.202, -9.284, 18.716], [-9.058, -6.095, 18.709], [-4.277, -2.247, 18.724], [-11.072, -13.801, 18.751], [-6.244, -9.956, 18.75]]}, "structure_relaxed_in_r2scan": {"lattice_angstrom": [[-7.693, 0.0, 0.0], [-3.846, -15.386, 0.0], [-1.529, 3.853, 33.559]], "species": ["Ni", "Ni", "Ni", "Ni", "Ni", "Ni", "Ni", "Ni", "Ta", "Ta", "Ta", "Ta", "Ta", "Ta", "Ta", "Ta", "Ta", "Ta", "Ta", "Ta", "Ta", "Ta", "Ta", "Ta", "Ni", "Ni", "Ni", "Ni", "Ni", "Ni", "Si", "Ni", "Si", "Si", "Si", "Si", "Si", "Si", "Ni", "Si", "Si", "Si", "Si", "Si", "Si", "Si", "Si", "Si", "Ta", "Ta", "Si", "Si", "Si", "Si", "Si", "Si", "Si", "Si", "Si", "Si", "Si", "Si", "Si", "Si", "Si", "Si", "Si", "Si", "Si", "Si", "Si", "Si", "Si", "Si", "Si", "Si", "Si", "Si", "Si", "Si", "Si", "Si", "Si", "Si", "Si", "Si", "Si", "Si", "Si", "Si", "Si", "Si", "Si", "Si", "Si", "Si", "Si", "Si", "Si", "Si", "Si", "Si", "Si", "Si", "Si", "Si", "Si", "Si", "Si", "Si", "Si", "Si", "Si", "Si", "Si", "Si", "Si", "Si", "Si", "Si", "Si", "Si", "Si", "Si", "Si", "Si", "Si", "Si", "Si", "Si", "Si", "Si", "Si", "Si", "Si", "Si", "Si", "Si", "Si", "Si", "Si", "Si", "Si", "Si", "Si", "Si", "Ta", "Si", "Si", "Si", "Si", "Si", "Ni", "Si", "Si", "Ni", "Si", "Si", "Si", "Ni", "Si", "Si", "Si", "Si", "Si", "Ni", "Ni", "Ni", "Ni", "Ni", "Ni", "Ta", "Ta", "Ta", "Ta", "Ta", "Ta", "Ta", "Ta", "Ta", "Ta", "Ta", "Ta", "Ta", "Ta", "Ta", "Ta", "Ni", "Ni", "Ni", "Ni", "Ni", "Ni", "Ni", "Ni", "Ta", "Ta", "Ta", "Ta", "Ta", "Ta", "Ta", "Ta", "Ta", "Ta", "Ta", "Ta", "Ta", "Ta", "Ta", "Ta", "Ni", "Ni", "Ni", "Ni", "Ni", "Ni", "Ni", "Ni", "Ta", "Ta", "Ta", "Ta", "Ta", "Ta", "Ta", "Ta", "Ta", "Ta", "Ta", "Ta", "Ta", "Ta", "Ta", "Ta"], "cartesian_positions_angstrom": [[-8.064, -5.756, -13.785], [-3.346, -1.91, -13.762], [-1.864, -3.85, -13.754], [-5.175, -9.604, -13.805], [-6.6, -7.676, -13.747], [-10.044, -13.468, -13.757], [-4.788, 0.01, -13.706], [-3.763, -11.54, -13.756], [-9.044, -11.208, -12.833], [-8.981, -8.047, -12.815], [-7.222, -0.371, -12.808], [-6.172, -11.867, -12.821], [-4.267, -4.173, -12.727], [-7.162, -3.482, -12.73], [-4.144, -7.318, -12.791], [-6.317, -15.014, -12.712], [-1.906, -2.275, -11.712], [-1.854, -5.457, -11.704], [-6.504, -6.069, -11.675], [-6.514, -9.232, -11.636], [-4.875, -1.562, -11.62], [-3.697, -9.902, -11.701], [-3.844, -13.125, -11.672], [-8.721, -13.819, -11.472], [-8.872, -9.564, -10.644], [-6.214, -13.447, -10.632], [-7.625, -11.597, -10.554], [-4.105, -5.682, -10.395], [-7.354, -2.051, -10.37], [-1.144, -0.11, -10.366], [-9.875, -11.573, -10.386], [-5.711, -3.831, -10.128], [-6.603, 0.019, -10.367], [-8.117, -7.419, -10.394], [-3.464, -3.53, -10.249], [-7.966, -4.198, -10.27], [-4.877, -7.756, -10.32], [-5.371, -11.366, -10.342], [-2.608, -7.697, -9.959], [-3.432, -0.087, -10.015], [-1.582, -2.091, -9.032], [-2.203, -5.563, -9.016], [-5.96, -5.791, -8.953], [-7.149, -10.023, -9.024], [-5.507, -1.816, -8.96], [-10.114, -13.502, -8.977], [-4.884, -13.567, -8.84], [-9.538, -9.508, -8.517], [-4.611, -9.598, -8.726], [-7.627, -13.404, -8.35], [-5.749, -11.606, -7.564], [-1.862, -0.105, -7.651], [-5.76, -3.794, -7.571], [-5.899, -7.688, -7.56], [-5.626, 0.009, -7.48], [-2.064, -7.455, -7.452], [-9.608, -11.572, -7.415], [-1.902, -3.823, -7.464], [-3.728, 0.013, -6.117], [-7.654, -11.576, -6.072], [-7.764, -7.672, -6.143], [0.056, -0.001, -6.166], [-3.855, -11.551, -6.086], [-3.98, -7.671, -6.121], [-3.86, -3.837, -6.152], [-7.654, -3.845, -6.141], [-7.693, -13.462, -4.76], [-7.693, -9.616, -4.76], [-7.693, -5.77, -4.76], [-3.846, -13.462, -4.76], [-3.846, -9.616, -4.76], [-3.846, -5.77, -4.76], [-3.846, -1.923, -4.76], [-7.693, -1.923, -4.76], [-1.923, -1.923, -3.4], [-5.77, -13.462, -3.4], [-5.77, -9.616, -3.4], [-5.77, -1.923, -3.4], [-9.616, -13.462, -3.4], [-9.616, -9.616, -3.4], [-1.923, -5.77, -3.4], [-5.77, -5.77, -3.4], [-1.923, 0.0, -2.04], [-5.77, -11.539, -2.04], [-5.77, -7.693, -2.04], [-5.77, 0.0, -2.04], [-9.616, -11.539, -2.04], [-9.616, -7.693, -2.04], [-1.923, -3.846, -2.04], [-5.77, -3.846, -2.04], [-7.693, -3.846, -0.68], [0.0, 0.0, -0.68], [-3.846, -11.539, -0.68], [-3.846, -3.846, -0.68], [-3.846, 0.0, -0.68], [-7.693, -11.539, -0.68], [-7.693, -7.693, -0.68], [-3.846, -7.693, -0.68], [-7.693, -1.923, 0.68], [-3.846, -13.462, 0.68], [-3.846, -9.616, 0.68], [-3.846, -1.923, 0.68], [-7.693, -13.462, 0.68], [-7.693, -9.616, 0.68], [-7.693, -5.77, 0.68], [-3.846, -5.77, 0.68], [-5.77, -5.77, 2.04], [-5.77, -1.923, 2.04], [-9.616, -13.462, 2.04], [-1.923, -5.77, 2.04], [-1.923, -1.923, 2.04], [-5.77, -13.462, 2.04], [-5.77, -9.616, 2.04], [-9.616, -9.616, 2.04], [-5.77, -3.846, 3.4], [-5.77, 0.0, 3.4], [-9.616, -11.539, 3.4], [-1.923, -3.846, 3.4], [-1.923, 0.0, 3.4], [-5.77, -11.539, 3.4], [-5.77, -7.693, 3.4], [-9.616, -7.693, 3.4], [-3.846, -7.693, 4.76], [-3.846, -3.846, 4.76], [-3.846, 0.0, 4.76], [-7.693, -7.693, 4.76], [-7.693, -3.846, 4.76], [0.0, 0.0, 4.76], [-3.846, -11.539, 4.76], [-7.693, -11.539, 4.76], [-3.937, -5.785, 6.15], [-3.869, -1.922, 6.104], [-7.602, -13.441, 6.17], [-7.881, -5.781, 6.145], [-7.654, -1.921, 6.098], [-3.76, -13.494, 6.086], [-3.801, -9.568, 6.109], [-7.717, -9.636, 6.153], [-1.91, -1.97, 7.379], [-9.566, -13.299, 7.473], [-5.928, -5.785, 7.43], [-5.764, -1.85, 7.499], [-5.723, -9.732, 7.467], [-5.609, -13.591, 7.515], [-9.643, -9.53, 7.592], [-2.083, -5.938, 7.698], [-4.432, -7.629, 8.568], [-4.77, -11.631, 8.641], [-6.99, -7.861, 8.791], [-7.982, -11.305, 8.954], [-9.359, -15.239, 8.834], [-6.01, -3.88, 8.812], [-10.165, -11.533, 8.835], [-2.293, -3.7, 8.912], [-1.615, -0.2, 8.899], [-9.237, -7.74, 9.093], [-4.954, -5.805, 10.124], [-5.404, -9.422, 10.109], [-7.3, -13.646, 10.128], [-5.798, -1.893, 9.979], [-8.187, -5.707, 10.12], [-8.054, -2.21, 10.118], [-3.535, -1.588, 10.118], [-10.482, -13.328, 10.11], [-9.915, -9.684, 10.113], [-2.7, -5.701, 10.042], [-5.074, -13.564, 10.062], [-7.376, -0.052, 10.261], [-4.195, -3.724, 10.258], [-7.672, -9.496, 10.354], [-6.296, -11.52, 10.415], [-3.902, -11.205, 11.409], [-3.759, -7.996, 11.456], [-8.772, -11.872, 11.481], [-6.635, -4.176, 11.469], [-6.573, -7.302, 11.429], [-8.829, -15.04, 11.514], [-1.913, -3.513, 11.551], [-1.975, -0.327, 11.568], [-4.252, -5.376, 12.602], [-9.049, -6.156, 12.567], [-7.243, -1.575, 12.584], [-4.339, -2.262, 12.575], [-11.166, -13.782, 12.609], [-6.242, -9.939, 12.61], [-6.365, -13.068, 12.59], [-9.135, -9.254, 12.619], [-3.853, -9.616, 13.544], [-8.727, -13.454, 13.58], [-5.261, -7.676, 13.588], [-6.682, -5.743, 13.559], [-10.146, -11.52, 13.608], [-1.947, -1.918, 13.599], [-8.153, -3.857, 13.61], [-7.269, -15.364, 13.626], [-5.782, -0.322, 14.558], [-4.813, -11.866, 14.565], [-7.63, -7.996, 14.565], [-2.831, -4.173, 14.57], [-4.894, -15.038, 14.578], [-7.771, -11.194, 14.564], [-2.91, -7.353, 14.533], [-5.802, -3.491, 14.56], [-3.436, -1.564, 15.708], [-10.179, -13.111, 15.713], [-5.338, -9.276, 15.697], [-8.196, -5.422, 15.709], [-8.135, -2.258, 15.7], [-7.216, -13.78, 15.72], [-10.086, -9.934, 15.706], [-5.232, -6.105, 15.69], [-2.877, -5.762, 16.662], [-5.782, -1.904, 16.678], [-4.843, -13.448, 16.686], [-7.712, -9.609, 16.677], [-4.323, -3.832, 16.697], [-11.083, -15.373, 16.714], [-6.285, -11.526, 16.715], [-9.14, -7.683, 16.695], [-6.679, -4.167, 17.673], [-1.897, -0.335, 17.68], [-8.664, -11.863, 17.683], [-3.818, -8.028, 17.66], [-1.954, -3.492, 17.673], [-8.729, -15.02, 17.69], [-3.925, -11.18, 17.692], [-6.763, -7.357, 17.656], [-4.345, -5.429, 18.806], [-7.241, -1.572, 18.834], [-6.349, -13.132, 18.816], [-9.208, -9.286, 18.804], [-9.069, -6.089, 18.795], [-4.278, -2.235, 18.803], [-11.066, -13.776, 18.834], [-6.253, -9.945, 18.851]]}}, {"contact_face": "(001)", "contact_strains_percent": [-1.7, -1.7], "area_angstrom2": 74.0, "formula": "Ni25Si81Ta40", "electron_barrier_eV": 0.51, "hole_barrier_eV": 0.61, "interface_energy_J_per_m2": 0.35, "rough_electron_barriers_at_the_semiconductors_upper_and_lower_faces_from_the_field_in_its_middle_eV": [0.12, 0.9], "depth_of_the_deepest_atom_whose_bonding_differs_from_the_bulks_angstrom": 6.8, "k_mesh": [4, 4, 1], "largest_force_eV_per_angstrom": 0.06, "relaxation_settled": true, "thickest_mixed_layer_angstrom": 1.5, "contact_atoms": 65, "contact_atoms_over_3.6_angstrom_from_the_semiconductors": 39, "structure_from_the_learned_potential": {"lattice_angstrom": [[3.846, 7.693, 0.0], [-7.693, 3.846, 0.0], [-0.528, -1.316, 33.246]], "species": ["Ni", "Ni", "Ni", "Ni", "Ta", "Ta", "Ta", "Ta", "Ta", "Ta", "Ta", "Ta", "Ni", "Ni", "Ni", "Ni", "Si", "Si", "Si", "Si", "Si", "Si", "Si", "Si", "Ni", "Ni", "Si", "Si", "Si", "Si", "Si", "Si", "Si", "Si", "Si", "Si", "Si", "Si", "Si", "Si", "Si", "Si", "Si", "Si", "Si", "Si", "Si", "Si", "Si", "Si", "Si", "Si", "Si", "Si", "Si", "Si", "Si", "Si", "Si", "Si", "Si", "Si", "Si", "Si", "Si", "Si", "Si", "Si", "Si", "Si", "Si", "Si", "Si", "Si", "Si", "Si", "Si", "Si", "Si", "Si", "Si", "Si", "Si", "Si", "Si", "Si", "Si", "Si", "Si", "Si", "Si", "Si", "Si", "Si", "Si", "Si", "Si", "Si", "Ni", "Ni", "Ni", "Si", "Ta", "Ta", "Ta", "Ta", "Ta", "Ta", "Ta", "Ta", "Ni", "Ni", "Ni", "Ni", "Ta", "Ta", "Ta", "Ta", "Ta", "Ta", "Ta", "Ta", "Ni", "Ni", "Ni", "Ni", "Ta", "Ta", "Ta", "Ta", "Ta", "Ta", "Ta", "Ta", "Ni", "Ni", "Ni", "Ni", "Ta", "Ta", "Ta", "Ta", "Ta", "Ta", "Ta", "Ta"], "cartesian_positions_angstrom": [[-3.548, 5.035, -14.074], [0.278, 3.112, -14.05], [-1.625, 8.888, -14.039], [2.216, 6.96, -14.03], [-1.883, 6.602, -12.96], [-3.889, 9.168, -12.936], [0.566, 5.373, -12.94], [-5.135, 6.628, -12.939], [-5.168, 3.467, -12.908], [-0.006, 0.869, -12.898], [-2.009, 3.415, -12.866], [0.602, 8.576, -12.842], [0.249, 3.123, -11.429], [2.23, 6.908, -11.296], [-1.617, 8.858, -11.259], [-3.528, 5.04, -11.118], [-3.334, 7.353, -11.026], [2.042, 4.521, -10.994], [-3.109, 10.764, -10.936], [-1.546, 1.591, -10.844], [-5.901, 5.184, -10.845], [-1.174, 4.898, -10.834], [-0.056, 7.045, -10.746], [-3.802, 2.713, -10.722], [-3.931, 9.151, -9.752], [-4.794, 6.699, -9.499], [1.746, 6.168, -8.986], [-1.784, 9.64, -8.949], [-2.486, 5.693, -8.95], [-1.223, 1.975, -8.587], [-6.529, 5.648, -8.536], [1.958, 4.044, -7.683], [-1.925, 7.664, -7.632], [-1.944, 3.912, -7.488], [-5.784, 3.755, -7.414], [1.949, 7.799, -7.365], [-0.046, 7.696, -6.14], [-3.842, 3.836, -6.105], [-3.843, 7.73, -6.194], [-7.679, 3.795, -6.053], [0.034, 3.894, -6.177], [0.0, 9.616, -4.76], [-3.846, 5.77, -4.76], [-3.846, 9.616, -4.76], [0.0, 1.923, -4.76], [0.0, 5.77, -4.76], [1.923, 5.77, -3.4], [-1.923, 1.923, -3.4], [-1.923, 5.77, -3.4], [-1.923, 9.616, -3.4], [-5.77, 5.77, -3.4], [1.923, 7.693, -2.04], [-1.923, 3.846, -2.04], [-1.923, 7.693, -2.04], [-5.77, 3.846, -2.04], [-5.77, 7.693, -2.04], [-3.846, 7.693, -0.68], [-7.693, 3.846, -0.68], [0.0, 3.846, -0.68], [0.0, 7.693, -0.68], [-3.846, 3.846, -0.68], [-3.846, 9.616, 0.68], [0.0, 1.923, 0.68], [0.0, 5.77, 0.68], [0.0, 9.616, 0.68], [-3.846, 5.77, 0.68], [-1.923, 5.77, 2.04], [-1.923, 9.616, 2.04], [-5.77, 5.77, 2.04], [1.923, 5.77, 2.04], [-1.923, 1.923, 2.04], [-1.923, 7.693, 3.4], [-5.77, 3.846, 3.4], [-5.77, 7.693, 3.4], [1.923, 7.693, 3.4], [-1.923, 3.846, 3.4], [0.0, 3.846, 4.76], [0.0, 7.693, 4.76], [-3.846, 3.846, 4.76], [-3.846, 7.693, 4.76], [-3.846, 11.539, 4.76], [-1.366, 2.574, 6.575], [-0.234, 5.787, 6.036], [0.243, 9.59, 6.156], [-3.896, 5.747, 6.111], [-3.856, 9.585, 6.12], [0.448, 1.133, 6.736], [-5.967, 6.857, 6.397], [1.772, 6.192, 7.074], [-2.073, 7.074, 6.811], [1.805, 8.029, 8.576], [-3.486, 9.353, 8.528], [-0.727, 5.766, 8.617], [-1.835, 3.631, 8.611], [-0.393, 9.209, 8.474], [-6.158, 7.063, 8.703], [-6.337, 3.894, 8.618], [-3.93, 5.978, 8.583], [-0.304, 1.776, 9.061], [-2.128, 7.557, 8.997], [-4.082, 3.76, 9.196], [1.712, 5.622, 9.34], [0.007, 4.025, 10.616], [0.07, 7.296, 10.601], [-4.353, 7.834, 10.572], [3.368, 7.257, 10.625], [-2.513, 2.076, 10.642], [-2.458, 5.312, 10.689], [-5.671, 5.361, 10.682], [-1.845, 9.83, 10.618], [1.691, 5.637, 11.752], [-4.084, 3.718, 11.795], [-2.152, 7.575, 11.783], [-0.245, 1.793, 11.8], [-3.823, 6.003, 13.06], [1.95, 7.907, 13.036], [-1.806, 3.456, 13.047], [-3.738, 9.221, 13.024], [-6.36, 3.973, 13.054], [-0.574, 5.906, 13.038], [-0.495, 9.138, 13.041], [1.424, 3.381, 13.038], [-0.238, 1.793, 14.266], [-2.154, 7.569, 14.262], [-4.082, 3.717, 14.265], [1.691, 5.643, 14.261], [0.027, 4.072, 15.485], [-1.9, 9.84, 15.49], [-5.656, 5.381, 15.492], [0.117, 7.299, 15.489], [-2.508, 2.053, 15.491], [-4.43, 7.829, 15.483], [3.346, 7.214, 15.493], [-2.415, 5.294, 15.49], [-4.081, 3.715, 16.714], [1.686, 5.642, 16.724], [-0.24, 1.794, 16.718], [-2.153, 7.565, 16.721], [-3.817, 6.0, 17.918], [1.94, 7.916, 17.953], [-1.805, 3.452, 17.936], [-3.733, 9.227, 17.929], [-6.363, 3.976, 17.925], [-0.576, 5.906, 17.948], [-0.497, 9.135, 17.944], [1.429, 3.367, 17.926]]}, "structure_relaxed_in_r2scan": {"lattice_angstrom": [[3.846, 7.693, 0.0], [-7.693, 3.846, 0.0], [-0.513, -1.411, 33.381]], "species": ["Ni", "Ni", "Ni", "Ni", "Ta", "Ta", "Ta", "Ta", "Ta", "Ta", "Ta", "Ta", "Ni", "Ni", "Ni", "Ni", "Si", "Si", "Si", "Si", "Si", "Si", "Si", "Si", "Ni", "Ni", "Si", "Si", "Si", "Si", "Si", "Si", "Si", "Si", "Si", "Si", "Si", "Si", "Si", "Si", "Si", "Si", "Si", "Si", "Si", "Si", "Si", "Si", "Si", "Si", "Si", "Si", "Si", "Si", "Si", "Si", "Si", "Si", "Si", "Si", "Si", "Si", "Si", "Si", "Si", "Si", "Si", "Si", "Si", "Si", "Si", "Si", "Si", "Si", "Si", "Si", "Si", "Si", "Si", "Si", "Si", "Si", "Si", "Si", "Si", "Si", "Si", "Si", "Si", "Si", "Si", "Si", "Si", "Si", "Si", "Si", "Si", "Si", "Ni", "Ni", "Ni", "Si", "Ta", "Ta", "Ta", "Ta", "Ta", "Ta", "Ta", "Ta", "Ni", "Ni", "Ni", "Ni", "Ta", "Ta", "Ta", "Ta", "Ta", "Ta", "Ta", "Ta", "Ni", "Ni", "Ni", "Ni", "Ta", "Ta", "Ta", "Ta", "Ta", "Ta", "Ta", "Ta", "Ni", "Ni", "Ni", "Ni", "Ta", "Ta", "Ta", "Ta", "Ta", "Ta", "Ta", "Ta"], "cartesian_positions_angstrom": [[-3.533, 5.136, -14.259], [0.289, 3.213, -14.169], [-1.617, 9.008, -14.228], [2.222, 7.069, -14.228], [-1.886, 6.739, -13.031], [-3.852, 9.302, -12.978], [0.599, 5.512, -13.066], [-5.078, 6.713, -13.038], [-5.144, 3.567, -12.987], [-0.052, 0.964, -13.002], [-2.014, 3.559, -12.947], [0.612, 8.702, -12.959], [0.265, 3.243, -11.529], [2.178, 7.01, -11.177], [-1.591, 8.998, -11.111], [-3.492, 5.129, -11.028], [-3.326, 7.423, -11.074], [2.021, 4.659, -11.114], [-3.11, 10.928, -11.021], [-1.51, 1.71, -10.929], [-5.894, 5.297, -10.951], [-1.126, 5.018, -10.929], [-0.102, 7.201, -10.937], [-3.748, 2.828, -10.889], [-3.877, 9.255, -9.952], [-4.955, 6.884, -9.624], [2.073, 6.041, -8.798], [-1.97, 9.548, -8.836], [-2.364, 5.674, -8.97], [-1.234, 1.958, -8.625], [-6.527, 5.62, -8.611], [1.902, 3.983, -7.604], [-1.943, 7.594, -7.561], [-1.921, 3.892, -7.497], [-5.777, 3.748, -7.435], [1.945, 7.818, -7.357], [-0.048, 7.686, -6.126], [-3.836, 3.835, -6.118], [-3.87, 7.696, -6.167], [-7.671, 3.812, -6.047], [0.014, 3.876, -6.142], [0.0, 9.616, -4.76], [-3.846, 5.77, -4.76], [-3.846, 9.616, -4.76], [0.0, 1.923, -4.76], [0.0, 5.77, -4.76], [1.923, 5.77, -3.4], [-1.923, 1.923, -3.4], [-1.923, 5.77, -3.4], [-1.923, 9.616, -3.4], [-5.77, 5.77, -3.4], [1.923, 7.693, -2.04], [-1.923, 3.846, -2.04], [-1.923, 7.693, -2.04], [-5.77, 3.846, -2.04], [-5.77, 7.693, -2.04], [-3.846, 7.693, -0.68], [-7.693, 3.846, -0.68], [0.0, 3.846, -0.68], [0.0, 7.693, -0.68], [-3.846, 3.846, -0.68], [-3.846, 9.616, 0.68], [0.0, 1.923, 0.68], [0.0, 5.77, 0.68], [0.0, 9.616, 0.68], [-3.846, 5.77, 0.68], [-1.923, 5.77, 2.04], [-1.923, 9.616, 2.04], [-5.77, 5.77, 2.04], [1.923, 5.77, 2.04], [-1.923, 1.923, 2.04], [-1.923, 7.693, 3.4], [-5.77, 3.846, 3.4], [-5.77, 7.693, 3.4], [1.923, 7.693, 3.4], [-1.923, 3.846, 3.4], [0.0, 3.846, 4.76], [0.0, 7.693, 4.76], [-3.846, 3.846, 4.76], [-3.846, 7.693, 4.76], [-3.846, 11.539, 4.76], [-1.257, 2.558, 6.54], [-0.242, 5.778, 6.049], [0.334, 9.585, 6.139], [-3.704, 5.724, 6.16], [-3.835, 9.586, 6.121], [0.717, 1.174, 6.626], [-5.745, 6.986, 6.408], [1.781, 6.228, 7.021], [-1.994, 7.266, 6.746], [1.86, 8.044, 8.515], [-3.469, 9.378, 8.524], [-0.7, 5.798, 8.591], [-1.785, 3.666, 8.547], [-0.327, 9.226, 8.468], [-6.102, 7.084, 8.684], [-6.28, 3.902, 8.565], [-3.884, 6.012, 8.57], [-0.273, 1.813, 8.688], [-2.1, 7.579, 8.979], [-4.031, 3.788, 9.18], [1.75, 5.645, 9.293], [0.043, 3.984, 10.596], [0.115, 7.34, 10.564], [-4.316, 7.85, 10.582], [3.404, 7.326, 10.569], [-2.411, 2.11, 10.573], [-2.407, 5.33, 10.661], [-5.688, 5.377, 10.635], [-1.797, 9.846, 10.574], [1.722, 5.659, 11.735], [-4.039, 3.728, 11.785], [-2.105, 7.597, 11.784], [-0.211, 1.82, 11.883], [-3.774, 6.01, 13.049], [1.992, 7.916, 13.032], [-1.773, 3.488, 13.049], [-3.723, 9.233, 13.028], [-6.322, 3.989, 13.05], [-0.518, 5.941, 13.036], [-0.46, 9.164, 13.033], [1.461, 3.404, 13.042], [-0.204, 1.81, 14.293], [-2.124, 7.586, 14.252], [-4.051, 3.737, 14.254], [1.724, 5.662, 14.26], [0.056, 4.086, 15.488], [-1.878, 9.855, 15.482], [-5.63, 5.391, 15.49], [0.148, 7.331, 15.489], [-2.477, 2.077, 15.488], [-4.404, 7.835, 15.486], [3.377, 7.236, 15.499], [-2.385, 5.306, 15.492], [-4.054, 3.736, 16.697], [1.713, 5.659, 16.706], [-0.208, 1.814, 16.737], [-2.129, 7.579, 16.7], [-3.782, 6.002, 17.926], [1.966, 7.938, 17.938], [-1.777, 3.46, 17.94], [-3.712, 9.227, 17.924], [-6.341, 3.994, 17.937], [-0.559, 5.939, 17.93], [-0.489, 9.16, 17.926], [1.456, 3.375, 17.924]]}}, {"contact_face": "(101)", "contact_strains_percent": [-0.5, -2.1], "area_angstrom2": 118.4, "formula": "Ni43Si133Ta81", "electron_barrier_eV": 0.44, "hole_barrier_eV": 0.68, "interface_energy_J_per_m2": 0.51, "depth_of_the_deepest_atom_whose_bonding_differs_from_the_bulks_angstrom": 4.0, "k_mesh": [4, 2, 1], "largest_force_eV_per_angstrom": 0.065, "relaxation_settled": true, "thickest_mixed_layer_angstrom": 2.2, "contact_atoms": 124, "contact_atoms_over_3.6_angstrom_from_the_semiconductors": 78, "structure_from_the_learned_potential": {"lattice_angstrom": [[-7.693, 0.0, 0.0], [-3.846, -15.386, 0.0], [2.534, 6.556, 37.331]], "species": ["Ta", "Ta", "Ta", "Ta", "Ta", "Ni", "Ni", "Ni", "Ni", "Ni", "Ta", "Ta", "Ta", "Ta", "Ta", "Ta", "Ta", "Ta", "Ta", "Ta", "Ni", "Ni", "Ni", "Ni", "Ni", "Ta", "Ta", "Ta", "Ta", "Ta", "Si", "Si", "Si", "Si", "Si", "Si", "Si", "Si", "Si", "Ni", "Si", "Si", "Si", "Si", "Ta", "Si", "Si", "Si", "Si", "Si", "Si", "Si", "Si", "Si", "Si", "Si", "Si", "Si", "Si", "Si", "Si", "Si", "Si", "Si", "Si", "Si", "Si", "Si", "Si", "Si", "Si", "Si", "Si", "Si", "Si", "Si", "Si", "Si", "Si", "Si", "Si", "Si", "Si", "Si", "Si", "Si", "Si", "Si", "Si", "Si", "Si", "Si", "Si", "Si", "Si", "Si", "Si", "Si", "Si", "Si", "Si", "Si", "Si", "Si", "Si", "Si", "Si", "Si", "Si", "Si", "Si", "Si", "Si", "Si", "Si", "Si", "Si", "Si", "Si", "Si", "Si", "Si", "Si", "Si", "Si", "Si", "Si", "Si", "Si", "Si", "Si", "Si", "Si", "Si", "Si", "Si", "Si", "Si", "Si", "Si", "Si", "Si", "Si", "Si", "Si", "Si", "Si", "Si", "Si", "Si", "Si", "Si", "Si", "Si", "Ni", "Si", "Si", "Si", "Si", "Ni", "Si", "Si", "Ni", "Si", "Si", "Si", "Si", "Ni", "Ta", "Ta", "Ni", "Ta", "Si", "Ta", "Ta", "Ni", "Ni", "Ta", "Ta", "Ta", "Ta", "Ta", "Ta", "Ta", "Ta", "Ta", "Ta", "Ni", "Ni", "Ni", "Ni", "Ni", "Ta", "Ta", "Ta", "Ta", "Ta", "Ta", "Ta", "Ta", "Ta", "Ta", "Ni", "Ni", "Ni", "Ni", "Ni", "Ta", "Ta", "Ta", "Ta", "Ta", "Ta", "Ta", "Ta", "Ta", "Ta", "Ni", "Ni", "Ni", "Ni", "Ni", "Ta", "Ta", "Ta", "Ta", "Ta", "Ta", "Ta", "Ta", "Ta", "Ta", "Ni", "Ni", "Ni", "Ni", "Ni", "Ta", "Ta", "Ta", "Ta", "Ta", "Ta", "Ta", "Ta", "Ta", "Ta", "Ni", "Ni", "Ni", "Ni", "Ni", "Ta", "Ta", "Ta", "Ta", "Ta"], "cartesian_positions_angstrom": [[-2.037, -0.397, -14.577], [-9.704, -12.675, -14.571], [-5.86, -3.444, -14.53], [-5.866, -9.618, -14.53], [-2.026, -6.533, -14.51], [-11.226, -14.782, -14.279], [-7.38, -5.581, -14.197], [-3.52, -8.638, -14.2], [-7.364, -11.7, -14.197], [-3.534, -2.47, -14.15], [-5.008, -6.527, -13.999], [-8.851, -9.611, -14.001], [-4.986, -12.675, -14.006], [-1.19, -3.478, -13.981], [-4.989, -0.361, -13.915], [-7.389, -1.476, -12.819], [-7.302, -13.769, -12.716], [-3.529, -10.755, -12.642], [-7.418, -7.688, -12.529], [-3.582, -4.527, -12.532], [-4.995, -14.746, -12.317], [-5.003, -8.661, -12.239], [-8.853, -5.55, -12.172], [-8.84, -11.749, -12.193], [-5.031, -2.372, -12.095], [-6.541, -4.54, -12.026], [-10.346, -13.837, -12.05], [-2.726, -7.527, -11.937], [-2.606, -1.439, -11.879], [-6.576, -10.609, -11.923], [-5.111, -6.592, -11.446], [-9.069, -9.713, -11.422], [-1.142, -3.454, -11.363], [-5.0, -12.675, -11.304], [-4.753, -0.159, -11.192], [-6.767, -2.44, -10.486], [-0.405, -0.414, -10.473], [-3.882, -9.467, -10.343], [-8.173, -12.943, -10.334], [-6.442, -14.52, -10.226], [-7.721, -6.26, -10.202], [-3.938, -2.958, -10.17], [-7.496, -8.729, -10.002], [-3.651, -5.411, -9.994], [-10.465, -11.881, -9.866], [-10.294, -14.402, -9.408], [-1.919, -1.871, -9.171], [-9.572, -9.444, -8.91], [-5.731, -5.824, -8.863], [-5.064, -13.248, -8.89], [-5.68, -9.628, -8.831], [-1.797, -5.84, -8.696], [-5.549, -2.243, -8.575], [-5.831, -15.33, -7.721], [-1.849, -3.773, -7.59], [-5.735, -7.718, -7.48], [-9.594, -11.516, -7.517], [-5.77, -0.174, -7.511], [-5.734, -11.526, -7.466], [-1.958, -7.708, -7.351], [-5.783, -4.082, -7.298], [-3.826, 0.043, -6.19], [-7.688, -11.545, -6.146], [-7.665, -7.705, -6.109], [-0.057, -0.025, -6.206], [-3.808, -11.502, -6.111], [-3.876, -7.697, -6.065], [-3.766, -3.868, -6.128], [-7.732, -3.846, -6.082], [-7.693, -13.462, -4.76], [-7.693, -9.616, -4.76], [-7.693, -5.77, -4.76], [-3.846, -13.462, -4.76], [-3.846, -9.616, -4.76], [-3.846, -5.77, -4.76], [-3.846, -1.923, -4.76], [-7.693, -1.923, -4.76], [-1.923, -1.923, -3.4], [-5.77, -13.462, -3.4], [-5.77, -9.616, -3.4], [-5.77, -1.923, -3.4], [-9.616, -13.462, -3.4], [-9.616, -9.616, -3.4], [-1.923, -5.77, -3.4], [-5.77, -5.77, -3.4], [-1.923, 0.0, -2.04], [-5.77, -11.539, -2.04], [-5.77, -7.693, -2.04], [-5.77, 0.0, -2.04], [-9.616, -11.539, -2.04], [-9.616, -7.693, -2.04], [-1.923, -3.846, -2.04], [-5.77, -3.846, -2.04], [-7.693, -3.846, -0.68], [0.0, 0.0, -0.68], [-3.846, -11.539, -0.68], [-3.846, -3.846, -0.68], [-3.846, 0.0, -0.68], [-7.693, -11.539, -0.68], [-7.693, -7.693, -0.68], [-3.846, -7.693, -0.68], [-7.693, -1.923, 0.68], [-3.846, -13.462, 0.68], [-3.846, -9.616, 0.68], [-3.846, -1.923, 0.68], [-7.693, -13.462, 0.68], [-7.693, -9.616, 0.68], [-7.693, -5.77, 0.68], [-3.846, -5.77, 0.68], [-5.77, -5.77, 2.04], [-5.77, -1.923, 2.04], [-9.616, -13.462, 2.04], [-1.923, -5.77, 2.04], [-1.923, -1.923, 2.04], [-5.77, -13.462, 2.04], [-5.77, -9.616, 2.04], [-9.616, -9.616, 2.04], [-5.77, -3.846, 3.4], [-5.77, 0.0, 3.4], [-9.616, -11.539, 3.4], [-1.923, -3.846, 3.4], [-1.923, 0.0, 3.4], [-5.77, -11.539, 3.4], [-5.77, -7.693, 3.4], [-9.616, -7.693, 3.4], [-3.846, -7.693, 4.76], [-3.846, -3.846, 4.76], [-3.846, 0.0, 4.76], [-7.693, -7.693, 4.76], [-7.693, -3.846, 4.76], [0.0, 0.0, 4.76], [-3.846, -11.539, 4.76], [-7.693, -11.539, 4.76], [-3.828, -5.774, 6.139], [-3.815, -1.948, 6.069], [-7.713, -13.467, 6.109], [-7.68, -5.795, 6.118], [-7.69, -1.912, 6.062], [-3.958, -13.455, 6.183], [-3.824, -9.594, 6.167], [-7.691, -9.593, 6.152], [-9.66, -13.521, 7.401], [-5.754, -1.99, 7.353], [-1.885, -5.785, 7.501], [-5.768, -5.846, 7.479], [-5.765, -9.52, 7.54], [-9.579, -9.571, 7.583], [-1.896, -1.918, 7.405], [-5.922, -13.406, 7.656], [-1.785, -3.816, 8.754], [-5.938, -3.887, 8.731], [-5.681, -0.208, 8.812], [-9.512, -7.608, 8.976], [-5.736, -7.662, 9.042], [-3.832, -9.102, 9.079], [-5.442, -11.126, 9.165], [-5.944, -15.482, 8.892], [-9.276, -11.207, 9.238], [-7.309, -12.702, 9.651], [-9.39, -13.458, 9.567], [-7.762, -0.824, 9.764], [-3.89, -4.041, 9.722], [-7.4, -10.504, 10.476], [-3.69, -0.977, 10.508], [-7.605, -4.095, 10.448], [-3.704, -7.23, 10.47], [-3.628, -13.465, 10.782], [-3.567, -11.225, 10.419], [-9.75, -9.222, 11.103], [-6.013, -6.094, 11.177], [-7.486, -14.19, 11.443], [-2.157, -2.995, 11.304], [-7.4, -8.281, 11.367], [-5.939, -0.001, 11.42], [-5.695, -12.199, 11.565], [-7.498, -2.085, 11.575], [-3.632, -5.232, 11.542], [-8.957, -6.204, 11.718], [-5.048, -9.292, 11.723], [-5.13, -3.034, 11.842], [-1.336, 0.078, 11.874], [-9.081, -12.239, 11.944], [-3.642, -7.319, 13.125], [-3.649, -1.084, 13.194], [-7.456, -10.292, 13.194], [-7.513, -4.213, 13.155], [-3.64, -13.442, 13.376], [-8.948, -8.219, 13.4], [-5.13, -5.14, 13.426], [-8.958, -14.35, 13.539], [-1.281, -2.047, 13.494], [-5.129, -11.278, 13.656], [-2.82, -10.334, 13.63], [-6.605, -7.251, 13.752], [-2.774, -4.187, 13.801], [-6.658, -13.413, 13.91], [-6.634, -1.113, 13.899], [-5.117, -3.075, 15.048], [-1.293, 0.009, 15.105], [-8.998, -12.232, 15.067], [-5.123, -9.172, 15.049], [-8.966, -6.146, 15.002], [-6.61, -5.174, 15.372], [-2.769, -2.095, 15.413], [-10.445, -14.396, 15.488], [-6.64, -11.297, 15.463], [-2.761, -8.271, 15.354], [-4.252, -6.145, 15.694], [-8.102, -3.07, 15.738], [-4.249, 0.018, 15.788], [-4.273, -12.272, 15.868], [-8.106, -9.189, 15.73], [-6.603, -1.121, 17.007], [-6.61, -13.411, 17.031], [-2.75, -10.314, 17.009], [-6.604, -7.244, 16.959], [-2.762, -4.191, 16.962], [-8.096, -5.156, 17.302], [-4.247, -2.086, 17.336], [-4.245, -14.394, 17.376], [-8.102, -11.292, 17.35], [-4.247, -8.221, 17.309], [-5.736, -4.183, 17.663], [-1.89, -1.106, 17.701], [-9.573, -13.397, 17.712], [-5.732, -10.318, 17.692], [-1.889, -7.25, 17.639], [-8.079, -3.069, 18.906], [-4.233, 0.014, 18.929], [-4.242, -12.286, 18.941], [-8.088, -9.201, 18.902], [-4.237, -6.138, 18.89], [-1.878, -5.162, 19.231], [-5.721, -2.088, 19.26], [-5.721, -14.392, 19.287], [-9.574, -11.311, 19.267], [-5.727, -8.233, 19.241], [-7.212, -6.135, 19.577], [-3.365, -3.064, 19.595], [-7.211, 0.017, 19.621], [-7.214, -12.282, 19.625], [-3.376, -9.204, 19.596], [-1.869, -1.121, 20.843], [-9.56, -13.429, 20.851], [-5.71, -10.327, 20.855], [-1.864, -7.257, 20.785], [-5.709, -4.189, 20.815], [-3.363, -5.138, 21.157], [-7.208, -2.06, 21.17], [-7.21, -14.372, 21.18], [-3.368, -11.298, 21.178], [-7.201, -8.22, 21.16], [-8.689, -4.168, 21.531], [-4.837, -1.108, 21.559], [-4.841, -13.4, 21.581], [-8.687, -10.338, 21.515], [-4.844, -7.253, 21.522]]}, "structure_relaxed_in_r2scan": {"lattice_angstrom": [[-7.693, 0.0, 0.0], [-3.846, -15.386, 0.0], [2.619, 6.585, 37.42]], "species": ["Ta", "Ta", "Ta", "Ta", "Ta", "Ni", "Ni", "Ni", "Ni", "Ni", "Ta", "Ta", "Ta", "Ta", "Ta", "Ta", "Ta", "Ta", "Ta", "Ta", "Ni", "Ni", "Ni", "Ni", "Ni", "Ta", "Ta", "Ta", "Ta", "Ta", "Si", "Si", "Si", "Si", "Si", "Si", "Si", "Si", "Si", "Ni", "Si", "Si", "Si", "Si", "Ta", "Si", "Si", "Si", "Si", "Si", "Si", "Si", "Si", "Si", "Si", "Si", "Si", "Si", "Si", "Si", "Si", "Si", "Si", "Si", "Si", "Si", "Si", "Si", "Si", "Si", "Si", "Si", "Si", "Si", "Si", "Si", "Si", "Si", "Si", "Si", "Si", "Si", "Si", "Si", "Si", "Si", "Si", "Si", "Si", "Si", "Si", "Si", "Si", "Si", "Si", "Si", "Si", "Si", "Si", "Si", "Si", "Si", "Si", "Si", "Si", "Si", "Si", "Si", "Si", "Si", "Si", "Si", "Si", "Si", "Si", "Si", "Si", "Si", "Si", "Si", "Si", "Si", "Si", "Si", "Si", "Si", "Si", "Si", "Si", "Si", "Si", "Si", "Si", "Si", "Si", "Si", "Si", "Si", "Si", "Si", "Si", "Si", "Si", "Si", "Si", "Si", "Si", "Si", "Si", "Si", "Si", "Si", "Si", "Si", "Ni", "Si", "Si", "Si", "Si", "Ni", "Si", "Si", "Ni", "Si", "Si", "Si", "Si", "Ni", "Ta", "Ta", "Ni", "Ta", "Si", "Ta", "Ta", "Ni", "Ni", "Ta", "Ta", "Ta", "Ta", "Ta", "Ta", "Ta", "Ta", "Ta", "Ta", "Ni", "Ni", "Ni", "Ni", "Ni", "Ta", "Ta", "Ta", "Ta", "Ta", "Ta", "Ta", "Ta", "Ta", "Ta", "Ni", "Ni", "Ni", "Ni", "Ni", "Ta", "Ta", "Ta", "Ta", "Ta", "Ta", "Ta", "Ta", "Ta", "Ta", "Ni", "Ni", "Ni", "Ni", "Ni", "Ta", "Ta", "Ta", "Ta", "Ta", "Ta", "Ta", "Ta", "Ta", "Ta", "Ni", "Ni", "Ni", "Ni", "Ni", "Ta", "Ta", "Ta", "Ta", "Ta", "Ta", "Ta", "Ta", "Ta", "Ta", "Ni", "Ni", "Ni", "Ni", "Ni", "Ta", "Ta", "Ta", "Ta", "Ta"], "cartesian_positions_angstrom": [[-2.028, -0.408, -14.574], [-9.679, -12.683, -14.584], [-5.825, -3.464, -14.531], [-5.833, -9.628, -14.542], [-1.984, -6.551, -14.526], [-11.213, -14.794, -14.306], [-7.33, -5.602, -14.214], [-3.48, -8.638, -14.227], [-7.329, -11.708, -14.224], [-3.505, -2.492, -14.158], [-4.977, -6.527, -14.03], [-8.805, -9.612, -14.04], [-4.937, -12.68, -14.017], [-1.172, -3.511, -13.998], [-4.986, -0.365, -13.944], [-7.357, -1.504, -12.835], [-7.236, -13.777, -12.715], [-3.478, -10.756, -12.682], [-7.381, -7.718, -12.543], [-3.54, -4.548, -12.528], [-4.965, -14.779, -12.315], [-4.967, -8.678, -12.277], [-8.82, -5.563, -12.204], [-8.788, -11.755, -12.238], [-4.998, -2.363, -12.125], [-6.48, -4.579, -11.992], [-10.31, -13.834, -12.066], [-2.668, -7.561, -11.956], [-2.572, -1.494, -11.851], [-6.517, -10.626, -11.929], [-5.049, -6.624, -11.504], [-9.034, -9.725, -11.458], [-1.09, -3.479, -11.386], [-4.943, -12.698, -11.328], [-4.729, -0.154, -11.224], [-6.703, -2.44, -10.513], [-0.386, -0.434, -10.464], [-3.843, -9.476, -10.367], [-8.13, -12.914, -10.34], [-6.449, -14.544, -10.245], [-7.784, -6.299, -10.236], [-3.971, -3.008, -10.206], [-7.5, -8.73, -10.009], [-3.73, -5.443, -9.96], [-10.425, -11.886, -9.889], [-10.255, -14.404, -9.449], [-1.988, -1.838, -9.162], [-9.574, -9.467, -8.913], [-5.817, -5.785, -8.85], [-5.049, -13.271, -8.918], [-5.659, -9.66, -8.846], [-1.825, -5.861, -8.692], [-5.537, -2.239, -8.559], [-5.822, -15.33, -7.687], [-1.874, -3.765, -7.608], [-5.756, -7.725, -7.504], [-9.606, -11.543, -7.5], [-5.753, -0.156, -7.515], [-5.738, -11.555, -7.475], [-1.964, -7.731, -7.342], [-5.816, -4.067, -7.275], [-3.816, 0.041, -6.175], [-7.691, -11.547, -6.146], [-7.669, -7.708, -6.111], [-0.043, -0.02, -6.203], [-3.82, -11.504, -6.105], [-3.896, -7.697, -6.071], [-3.777, -3.867, -6.129], [-7.769, -3.84, -6.075], [-7.693, -13.462, -4.76], [-7.693, -9.616, -4.76], [-7.693, -5.77, -4.76], [-3.846, -13.462, -4.76], [-3.846, -9.616, -4.76], [-3.846, -5.77, -4.76], [-3.846, -1.923, -4.76], [-7.693, -1.923, -4.76], [-1.923, -1.923, -3.4], [-5.77, -13.462, -3.4], [-5.77, -9.616, -3.4], [-5.77, -1.923, -3.4], [-9.616, -13.462, -3.4], [-9.616, -9.616, -3.4], [-1.923, -5.77, -3.4], [-5.77, -5.77, -3.4], [-1.923, 0.0, -2.04], [-5.77, -11.539, -2.04], [-5.77, -7.693, -2.04], [-5.77, 0.0, -2.04], [-9.616, -11.539, -2.04], [-9.616, -7.693, -2.04], [-1.923, -3.846, -2.04], [-5.77, -3.846, -2.04], [-7.693, -3.846, -0.68], [0.0, 0.0, -0.68], [-3.846, -11.539, -0.68], [-3.846, -3.846, -0.68], [-3.846, 0.0, -0.68], [-7.693, -11.539, -0.68], [-7.693, -7.693, -0.68], [-3.846, -7.693, -0.68], [-7.693, -1.923, 0.68], [-3.846, -13.462, 0.68], [-3.846, -9.616, 0.68], [-3.846, -1.923, 0.68], [-7.693, -13.462, 0.68], [-7.693, -9.616, 0.68], [-7.693, -5.77, 0.68], [-3.846, -5.77, 0.68], [-5.77, -5.77, 2.04], [-5.77, -1.923, 2.04], [-9.616, -13.462, 2.04], [-1.923, -5.77, 2.04], [-1.923, -1.923, 2.04], [-5.77, -13.462, 2.04], [-5.77, -9.616, 2.04], [-9.616, -9.616, 2.04], [-5.77, -3.846, 3.4], [-5.77, 0.0, 3.4], [-9.616, -11.539, 3.4], [-1.923, -3.846, 3.4], [-1.923, 0.0, 3.4], [-5.77, -11.539, 3.4], [-5.77, -7.693, 3.4], [-9.616, -7.693, 3.4], [-3.846, -7.693, 4.76], [-3.846, -3.846, 4.76], [-3.846, 0.0, 4.76], [-7.693, -7.693, 4.76], [-7.693, -3.846, 4.76], [0.0, 0.0, 4.76], [-3.846, -11.539, 4.76], [-7.693, -11.539, 4.76], [-3.81, -5.776, 6.144], [-3.826, -1.947, 6.065], [-7.793, -13.478, 6.077], [-7.678, -5.795, 6.114], [-7.683, -1.913, 6.061], [-4.026, -13.442, 6.212], [-3.831, -9.607, 6.145], [-7.689, -9.598, 6.149], [-9.714, -13.508, 7.404], [-5.757, -1.971, 7.377], [-1.869, -5.823, 7.522], [-5.762, -5.846, 7.473], [-5.756, -9.531, 7.538], [-9.598, -9.596, 7.548], [-1.903, -1.99, 7.382], [-6.052, -13.531, 7.626], [-1.793, -3.856, 8.763], [-5.965, -3.895, 8.756], [-5.703, -0.181, 8.82], [-9.537, -7.662, 8.972], [-5.72, -7.64, 9.067], [-3.82, -9.044, 9.123], [-5.426, -10.746, 9.459], [-5.985, -15.574, 8.852], [-9.272, -11.155, 9.264], [-7.211, -12.642, 9.597], [-9.353, -13.408, 9.559], [-7.792, -0.816, 9.793], [-3.897, -4.017, 9.742], [-7.43, -10.436, 10.532], [-3.7, -0.945, 10.51], [-7.634, -4.068, 10.498], [-3.691, -7.209, 10.518], [-3.636, -13.441, 10.732], [-3.49, -11.187, 10.56], [-9.704, -9.155, 11.164], [-5.976, -6.034, 11.142], [-7.506, -14.143, 11.429], [-2.173, -2.972, 11.36], [-7.347, -8.235, 11.324], [-5.944, 0.039, 11.434], [-5.712, -12.169, 11.595], [-7.483, -2.05, 11.605], [-3.595, -5.215, 11.578], [-8.935, -6.206, 11.796], [-5.045, -9.284, 11.822], [-5.141, -3.046, 11.859], [-1.375, 0.127, 11.87], [-9.082, -12.196, 11.927], [-3.645, -7.286, 13.16], [-3.649, -1.074, 13.166], [-7.487, -10.274, 13.236], [-7.498, -4.191, 13.159], [-3.63, -13.404, 13.35], [-8.952, -8.185, 13.482], [-5.119, -5.129, 13.464], [-8.955, -14.337, 13.559], [-1.28, -2.014, 13.529], [-5.142, -11.242, 13.692], [-2.809, -10.334, 13.642], [-6.614, -7.21, 13.745], [-2.781, -4.151, 13.82], [-6.669, -13.396, 13.899], [-6.643, -1.08, 13.91], [-5.132, -3.056, 15.08], [-1.293, 0.037, 15.122], [-8.996, -12.197, 15.088], [-5.129, -9.149, 15.083], [-8.975, -6.127, 15.047], [-6.599, -5.175, 15.404], [-2.765, -2.081, 15.432], [-10.436, -14.373, 15.49], [-6.636, -11.296, 15.499], [-2.753, -8.275, 15.392], [-4.23, -6.132, 15.739], [-8.088, -3.055, 15.758], [-4.238, 0.032, 15.801], [-4.259, -12.251, 15.883], [-8.087, -9.169, 15.785], [-6.581, -1.113, 17.039], [-6.586, -13.4, 17.067], [-2.725, -10.304, 17.062], [-6.573, -7.235, 17.015], [-2.738, -4.18, 17.004], [-8.062, -5.133, 17.345], [-4.218, -2.06, 17.362], [-4.214, -14.364, 17.392], [-8.076, -11.269, 17.395], [-4.214, -8.203, 17.352], [-5.689, -4.175, 17.699], [-1.853, -1.089, 17.72], [-9.536, -13.38, 17.726], [-5.694, -10.304, 17.718], [-1.845, -7.238, 17.676], [-8.029, -3.056, 18.947], [-4.191, 0.027, 18.969], [-4.199, -12.274, 18.988], [-8.045, -9.187, 18.972], [-4.185, -6.125, 18.948], [-1.824, -5.153, 19.286], [-5.665, -2.077, 19.306], [-5.669, -14.385, 19.328], [-9.53, -11.307, 19.328], [-5.67, -8.23, 19.303], [-7.144, -6.113, 19.611], [-3.297, -3.04, 19.614], [-7.148, 0.046, 19.636], [-7.161, -12.254, 19.654], [-3.318, -9.185, 19.644], [-1.778, -1.114, 20.884], [-9.473, -13.427, 20.905], [-5.628, -10.326, 20.908], [-1.788, -7.241, 20.845], [-5.621, -4.18, 20.864], [-3.277, -5.114, 21.221], [-7.12, -2.041, 21.219], [-7.121, -14.346, 21.231], [-3.292, -11.275, 21.245], [-7.119, -8.194, 21.224], [-8.604, -4.151, 21.578], [-4.735, -1.095, 21.598], [-4.725, -13.404, 21.62], [-8.591, -10.329, 21.58], [-4.74, -7.239, 21.577]]}}], "notes_on_the_results": {"notes": ["the chemical potentials given are in the middle of the range that the two crystals allow; the search could add or remove atoms at those, as if from a reservoir, and the interface energy includes what that gained; had the two crystals been their only source, with pure elements left over, the same cells would give about 0.5 J/m², or less if those elements reacted in turn", "at hole barriers under 0.25 eV the Fermi level is inside r²SCAN's own valence band, whose holes may hold the barrier up", "in 2 of its 3 cells the two crystals have mixed, so the interface isn't abrupt: the barrier there is that of the mixed layer found, and not of the contact's own crystal and face, and the interface energy includes the heat of that reaction, as far as this thin cell and short search let it go"]}, "run_times": ["structure search with the learned potential PET-MAD, 5 runs (146 to 257 atoms): 736 to 1,607 s each on 16 vCPUs (AMD EPYC).", "r²SCAN relaxation in our DFT code, 2 runs (146 to 235 atoms): 152 to 594 s each on 16 vCPUs (AMD EPYC).", "r²SCAN single point in our DFT code (235 atoms): 509 s on 60 vCPUs (AMD EPYC).", "r²SCAN single point in our DFT code (146 atoms): 225 s on 16 vCPUs (Intel Xeon).", "r²SCAN relaxation in our DFT code (257 atoms): 370 s on 60 vCPUs (AMD EPYC).", "r²SCAN single point in our DFT code (257 atoms): 173 s on 60 vCPUs (AMD EPYC)."]}